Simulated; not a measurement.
{"formula": "KLiBeF4", "space_group": "P6_3", "property": "surface energy and band edges", "of": {"face": "(1 1 -2 0)", "termination": "F, with 2 F at 0.74 Å beneath it as cut"}, "method": {"name": "r²SCAN on a slab", "program": "dft"}, "notes": ["The cut isn't flat, but goes round some atoms.", "The cut breaks 16.1 K–F (2.78 to 2.90 Å) and 5.4 Li–F (1.83 Å) bonds per nm², for the two new faces together.", "The slab is bare and stoichiometric. A learned potential (PET-OMat) chose its cut and starting positions, from which r²SCAN relaxed it, with its middle held.", "The remaining notes are on the crystal's structure and ground state.", "The gap of a halide in r²SCAN is typically 25 to 35% too narrow, by our tests."], "caution": "Some of these results are doubtful; see the notes after them.", "structure": {"cell": {"a": 5.016, "c": 8.602}, "sites": [["K", "2a", 0, 0, 0], ["Li", "2b", "1/3", "2/3", 0.1949], ["Be", "2b", "1/3", "2/3", 0.8028], ["F", "2b", "1/3", "2/3", 0.9832], ["F", "6c", 0.0395, 0.6654, 0.7472]], "relaxed_in": "r²SCAN", "starting_structure": "a calculated one from the Materials Project", "slab": {"atoms": 98, "thickness_A": 17.6, "surface_cell": {"a": 8.6, "b": 8.69, "gamma": 90.0}}}, "values": {"surface_energy_J_per_m2": null, "ionisation_energy_eV": null, "electron_affinity_eV": null}, "ground_state": {"method": "r²SCAN", "program": "dft", "energy_above_hull_meV_per_atom": 0, "magnetic_order": "none"}, "notes_on_the_results": {"notes": ["Those differ slightly, which adds to the error of any difference between the runs, and can by itself fail a check.", "More than 3.5 Å below the face, neighbouring atoms move 0.5 Å against each other as the slab relaxes, so it may no longer be a piece of this crystal. So its figures are unreliable, and none is given as a value."], "on_the_method": {"known_error": "None applies, since it gives no value."}}, "run_times": {"this_property": ["The learned potential PET-OMat, first guess at the structure, which DFT may not use (14 atoms): 8 s on 4 vCPUs (AMD EPYC).", "The learned potential PET-OMat, screening and relaxations of candidate slabs, 5 runs (at most 128 atoms): from 2.1 min (1 face) to 9.2 min (14 faces) on 16 vCPUs, summing to 18 min.", "r²SCAN single point (42 atoms, 16 k-points, cell with vacuum): 61 s on 4 vCPUs (Intel Xeon).", "r²SCAN single point (42 atoms, 121 k-points, cell with vacuum): 56 s on 16 vCPUs (Intel Xeon).", "r²SCAN single point, 7 runs: from 7 s (14 atoms, 48 k-points) to 1.9 min (84 atoms, 6 k-points, cell with vacuum) on 4 vCPUs, summing to 3.1 min.", "r²SCAN single point, 15 runs: from 10 s (14 atoms, 968 k-points) to 5.3 min (84 atoms, 55 k-points, cell with vacuum) on 16 vCPUs, summing to 15 min.", "r²SCAN relaxation in a fixed cell, 6 runs (cell with vacuum): from 17 s (42 atoms, 8 k-points, 6 steps) to 79 s (140 atoms, 4 k-points, 9 steps) on 16 vCPUs, summing to 4.3 min.", "r²SCAN single point with band energies, 3 runs (cell with vacuum): from 44 s (98 atoms, 9 k-points, bands at 16 k-points) to 1.9 min (140 atoms, 6 k-points, bands at 14 k-points) on 16 vCPUs, summing to 3.8 min.", "r²SCAN single point with band energies (14 atoms, 48 k-points, bands at 1 k-point): 7 s on 4 vCPUs (Intel Xeon).", "HSE06 single point with band energies (14 atoms, 48 k-points, bands at 2 k-points): 9 s on 16 vCPUs (AMD EPYC).", "HSE06 single point (42 atoms, 6 k-points, cell with vacuum): 35 s on 16 vCPUs (Intel Xeon).", "Together these used 12 vCPU-hours.", "These runs were for 8 cuts of its faces together."]}}